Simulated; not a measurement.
{"defect": "interstitial H", "place": "1.4 Å into the amorphous Al₂O₃ from interface 1, the upper cation-terminated (001) face of InP under Al₂O₃", "stack": "Al₂O₃ on In-terminated InP(001)", "series": ["interstitial H in a stack of Al₂O₃ on In-terminated InP(001), by its depth at interface 1, the upper cation-terminated (001) face of InP under Al₂O₃"], "model": "The clean cell has 262 atoms and is 11.8 × 11.8 Å in the plane. It repeats 19 Å of InP and 13 Å of amorphous Al₂O₃, with no vacuum. The cell is a periodic stack of 19 Å of InP(001), at its own r²SCAN lattice in the plane, and 13 Å of amorphous Al₂O₃, of about 3.2 g/cm³. The channel's two faces have 34 In–O and 2 In–H bonds. The film has just enough oxygen to close every shell. The learned potentials NEP89 and PET-MAD melted the film and cooled it over about 140 ps, with restraints that kept the faces' chosen bonds, the layers and a small dipole, and kept it from crystallising. It was chosen from several such quenches for a clean gap and a weak field in the channel, in r²SCAN, as Al₂O₃ on cation-terminated In₀.₅Ga₀.₅As(001), whose elements were then changed. r²SCAN made and undid 12 defects in it, to let it settle, and relaxed its atoms and its period. A real interface has many local structures, and this is only one model. The disorder of so small a cell leaves a built-in field of about 0.5 V/nm in the film, in HSE06, which shifts its levels with depth.", "method": "Plane-wave PAW DFT in our DFT code, with waves that fade out about a cutoff of 510 eV and end at 561, the one k-point (¼, ¼, ¼) and 0.01 eV of Gaussian smearing. The meta-GGA r²SCAN and the screened hybrid HSE06 each relaxed all the atoms, at a fixed lattice. The learned potential PET-MAD, which knows no charge, relaxed 70 starts near this site and proposed 24 forms. Rough neutral single points, and then the relaxed states' orbitals, suggested which charges could be stable with the Fermi level between about -1.6 and 2.9 eV on HSE06's scale below. No charge past ±4 was tried, nor past ±2 in a cell that differs from the clean one only by an O atom or an added H. r²SCAN relaxed the likeliest forms, and some that were built by rule, with the charge +1, 0 or −1. In each charge that it held, it also relaxed any new form among the lowest two that another learned potential found from those forms and 32 or more distortions. That search had two rounds, whose starts and forms are counted together, repeats included. The second had more and other distortions, and handed up to twice as many forms to r²SCAN. HSE06 relaxed the lowest of them and further starts, with the charge +1 or −1. Each charge's lowest state was then solved again, in every functional, with a free spin and a search for lower electronic states. A charge counts only if it stays at the defect. Its periodic images are removed by this study's own solution of Komsa and Pasquarello's model, with a Gaussian charge and a fitted dipole between layers of calculated permittivity, lined up at the far atoms. As a check, HSE06 relaxed each state again in a cell of twice the area, without that search. A layer's band edges are calculated apart, in the same functional on a k-mesh, and lined up by the potential at its inner atoms. They are the bulk material's, and lack a thin layer's confinement, though a monolayer's are those of the lone sheet. A crystal's have r²SCAN's shift from spin–orbit coupling, which nothing else has, and a glass's lie in the tails of its bands. No energy has vibrations or temperature.", "known_errors": "Against 10 measured levels of dangling bonds at Si and SiC under SiO₂, HSE06 was 0.58 eV off on average (28% of the gap). That failed our check, as it did no better between like cases than predicting no change. On Si its +1/0 levels were on average 0.31 eV too low (28%), and its 0/−1 levels 0.13 eV too high (12%). On SiC those of a C adatom over a second-layer C, which may not be the measured centre, were 2.01 eV too high (62%). Against 46 measured levels of main-group defects in bulk crystals, placed in the middle of such stacks' channels, HSE06 gave a value for 43, and was 0.13 eV off on average (7% of the gap). That missed our marks, but beat predicting no change between like cases. Against 24 measured levels of transition metals placed likewise, HSE06 was 0.18 eV off on average (13% of the gap). That passed our check. Against 9 measured levels in insulators, which are less surely assigned, HSE06 gave a value for 7, and was 0.54 eV off on average (8% of the insulator's calculated gap), mostly too low. That missed our marks, but beat predicting no change between like cases. Against 36 measured valence offsets at insulators, HSE06 was 0.73 eV off on average (36% of their size), mostly too low. That missed our marks, but beat predicting no change between like cases. HSE06's isotropic hyperfine couplings were a median of 22% from 9 measured ones. That missed our marks, but beat predicting no change between like cases. This stack's HSE06 barrier for electrons from the valence edge of InP into amorphous Al₂O₃, as a mean over its interfaces, is 0.16 eV (4%) over the median of 2 laboratories' measurements, which span 0.6 eV. A 4×4 k-mesh moved r²SCAN's formation energies of seven defects by up to 0.03 eV (about 1%) in a stack on Si that is 12 Å wide, and a Si vacancy's by 0.18 eV (about 5%) in one of 11 Å. The search for forms had one round unless the method says two, and it can miss a lower one, above all in a glass. After one round, a harder search put some charge over 0.1 eV lower in r²SCAN in 18 of 70 random defects, by 0.55 eV on average (19% of those formation energies) and up to 1.3. After two, a third round did so in 8 of 50 others, by 0.47 eV on average (23% of those formation energies) and up to 1.0. A state with fewer than two unpaired electrons had our DFT code's light search for lower electronic states, and its standard one lowered none of 180 such states. In 139 defects, VASP's r²SCAN levels on the same structures differed by 0.02 eV on average (0.8% of the first layer's HSE06 gap).", "notes": ["In HSE06's charge −1 the H is no atom or hydride, but still a proton on an anion, and each electron beyond charge +1 lies on the stack's own atoms beside it.", "The defect may have further levels in its own layer's wider gap, since a charge whose orbital lies in the bands of InP can't be kept on it here.", "At a level outside the gap of InP, one of the two charges would in time give its carrier to those bands. It stays at the defect here, since this thin cell's gap is wider or its own atoms hold it."], "conventions": "Edges, levels and orbitals count from each functional's own valence edge of InP, where that layer comes nearest to the defect. A formation energy has the Fermi level there, and exchanges atoms with H₂ molecules. Atoms keep their numbers in the clean stack. The near atoms' places count from the defect's centre, with z across the layers. Each is at its periodic image nearest that, so a bond may cross the cell's edge. An IAO charge is an atom's charge in our DFT code's intrinsic atomic orbitals. A distortion includes any shift of whole layers against each other, which so small a cell can exaggerate.", "band_edges_eV": {"HSE06": {"InP": {"valence": 0.0, "conduction": 1.32}, "amorphous Al₂O₃": {"valence": -1.65, "conduction": 3.79}}, "HISS": {"InP": {"valence": 0.0, "conduction": 1.7}, "amorphous Al₂O₃": {"valence": -2.11, "conduction": 4.39}}, "TASK": {"InP": {"valence": 0.0, "conduction": 1.78}, "amorphous Al₂O₃": {"valence": -1.18, "conduction": 4.94}}, "r²SCAN": {"InP": {"valence": 0.0, "conduction": 1.0}, "amorphous Al₂O₃": {"valence": -1.09, "conduction": 3.29}}, "G₀W₀ from HSE06, in the bulk crystal, on HSE06's scale, with no like correction to the defect's levels": {"known_error": "G₀W₀'s edges aren't shown to be better than the hybrids'. It has no vertex terms or vibrations, its gap of Si is 1.41 eV, or 26% over the 1.12 measured at room temperature, and a start from r²SCAN made seven crystals' gaps 6 to 15% narrower.", "InP": {"valence": -0.57, "conduction": 0.9}}}, "lowest held charges as the Fermi level rises through the gap of InP": {"HSE06": ["+1"], "HISS": ["+1"], "TASK": ["+1", "−1"], "r²SCAN": ["+1"]}, "charge_transition_levels": [{"charges": "+1/−1", "eV": {"HSE06": 1.74, "HISS": 2.01, "TASK": 1.71, "r²SCAN": 1.47}, "against InP": {"over the conduction edge": ["HSE06", "HISS", "r²SCAN"], "in the gap": ["TASK"]}, "in_HSE06": {"both_charges_can_be_the_lowest": true, "mass_weighted_distortion_angstrom_root_u": 13.2, "note": "The two charges differ in their bonds, so the distortion and any relaxation energy include that rebonding, which may have a barrier.", "from the edges of InP, eV": {"over_valence": 1.74, "under_conduction": -0.42}, "from the edges of amorphous Al₂O₃, eV": {"over_valence": 3.4, "under_conduction": 2.04}, "eV in a cell of twice the area": 1.81}}], "charge_states": [{"charge": "+1", "formation_energy_eV": {"HSE06": -1.47, "HISS": -1.72, "r²SCAN": -1.01}, "in_HSE06": {"net_spin_moment_mu_B": 0, "atoms": [{"atom": "H263", "bonds_angstrom": {"O112": 0.988}, "iao_charge": 0.37}, {"atom": "In99", "bonds_angstrom": {"O105": 2.101, "O111": 2.148, "P89": 2.469, "P96": 2.749}, "bond_angles_degrees": [81.3, 104.8, 107.2, 108.7, 116.1, 137.5], "iao_charge": 0.89, "iao_charge_in_the_clean_stack": 1.0}, {"atom": "O184", "bonds_angstrom": {"Al202": 1.72, "Al143": 1.763, "Al207": 1.859}, "bond_angles_degrees": [88.2, 129.5, 133.9], "iao_charge": -0.92, "iao_charge_in_the_clean_stack": -0.9}, {"atom": "O112", "bonds_angstrom": {"H263": 0.988, "Al180": 1.794, "In100": 2.113}, "bond_angles_degrees": [101.1, 102.2, 154.4], "iao_charge": -0.8, "iao_charge_in_the_clean_stack": -0.88}, {"atom": "Al143", "bonds_angstrom": {"O105": 1.713, "O162": 1.714, "O184": 1.763, "O238": 1.813}, "bond_angles_degrees": [88.0, 95.4, 104.0, 116.5, 123.1, 125.0], "iao_charge": 1.32, "iao_charge_in_the_clean_stack": 1.32}], "new_bonds_angstrom": {"O112–H263": 0.99, "Al143–O184": 1.76}, "broken_bonds_angstrom": {"In99–O184": 3.16, "O112–Al143": 3.09}, "largest_move_of_a_host_atom_angstrom": {"within 5 Å": 0.96, "beyond": 0.37}, "included_correction_for_periodic_images_eV": 0.07, "near_atoms_angstrom": {"H263": [0.0, 0.0, 0.0], "O112": [0.38, 0.63, -0.66], "O238": [-0.76, -0.89, 0.97], "Al180": [1.3, 1.74, 0.42], "O211": [0.25, 1.4, 1.94], "Al143": [-2.21, -0.97, -0.11], "In100": [-0.04, -0.32, -2.49], "Al234": [0.12, -2.43, 1.13], "Al196": [-0.85, 0.06, 2.55], "O105": [-1.58, -1.5, -1.61], "O235": [2.96, 1.24, -0.08], "O137": [0.44, -3.2, -0.36], "O257": [1.56, -2.29, 2.11], "O162": [-3.59, 0.04, 0.02], "O113": [1.4, 3.32, -0.33], "O141": [-2.67, -0.09, 2.66], "O184": [-3.07, -2.17, 0.84], "Al207": [-3.99, -0.78, 1.66], "In99": [-2.38, -3.4, -1.99], "Al202": [-2.56, -3.73, 1.37], "O111": [-2.3, -4.55, -0.18], "P96": [-4.23, -1.89, -3.35], "P89": [-1.2, -4.77, -3.66]}}, "change of HSE06's formation energy in a cell of twice the area, eV": -0.12, "higher_forms_without_the_electronic_search": {"r²SCAN": [{"eV_higher": 0.38, "net_spin_moment_mu_B": 0, "new_bonds_angstrom": {"O257–H263": 0.97}, "broken_bonds_angstrom": {"Al154–O257": 2.85}}, {"eV_higher": 0.53, "net_spin_moment_mu_B": 0, "new_bonds_angstrom": {"In97–O112": 2.44, "O112–H263": 0.98, "Al143–O184": 1.92, "O146–Al245": 1.99, "Al180–O217": 1.82}, "broken_bonds_angstrom": {"In99–O184": 2.99, "O112–Al180": 3.31, "Al210–O217": 2.72}}]}}, {"charge": "−1", "formation_energy_eV": {"HSE06": 2.02, "HISS": 2.3, "r²SCAN": 1.94}, "in_HSE06": {"net_spin_moment_mu_B": 0, "atoms": [{"atom": "H263", "bonds_angstrom": {"O112": 0.987}, "iao_charge": 0.37}, {"atom": "In99", "bonds_angstrom": {"O111": 2.357, "P89": 2.7}, "bond_angles_degrees": [92.6], "iao_charge": 0.36, "iao_charge_in_the_clean_stack": 1.0}, {"atom": "O105", "bonds_angstrom": {"Al143": 1.68, "In100": 2.036}, "bond_angles_degrees": [117.9], "iao_charge": -0.89, "iao_charge_in_the_clean_stack": -0.88}, {"atom": "O184", "bonds_angstrom": {"Al202": 1.719, "Al143": 1.771, "Al207": 1.84}, "bond_angles_degrees": [89.7, 127.1, 137.6], "iao_charge": -0.91, "iao_charge_in_the_clean_stack": -0.9}, {"atom": "O112", "bonds_angstrom": {"H263": 0.987, "Al180": 1.784, "In100": 2.145}, "bond_angles_degrees": [98.9, 101.3, 157.7], "iao_charge": -0.81, "iao_charge_in_the_clean_stack": -0.88}, {"atom": "Al143", "bonds_angstrom": {"O105": 1.68, "O162": 1.731, "O184": 1.771, "O238": 1.863}, "bond_angles_degrees": [87.4, 91.5, 107.2, 118.2, 123.1, 125.0], "iao_charge": 1.3, "iao_charge_in_the_clean_stack": 1.32}], "new_bonds_angstrom": {"O112–H263": 0.99, "Al143–O184": 1.77}, "broken_bonds_angstrom": {"In99–O105": 2.76, "In99–O184": 3.22, "O112–Al143": 3.16}, "largest_move_of_a_host_atom_angstrom": {"within 5 Å": 1.11, "beyond": 1.14}, "included_correction_for_periodic_images_eV": -0.02, "near_atoms_angstrom": {"H263": [-0.05, -0.05, -0.04], "O112": [0.35, 0.58, -0.69], "O238": [-0.76, -0.98, 0.95], "Al180": [1.29, 1.64, 0.4], "O211": [0.25, 1.33, 1.93], "Al143": [-2.23, -1.17, -0.18], "In100": [-0.18, -0.42, -2.51], "Al196": [-0.83, -0.02, 2.51], "Al234": [0.19, -2.48, 1.1], "O105": [-1.64, -1.59, -1.7], "O235": [2.95, 1.16, -0.06], "O137": [0.58, -3.24, -0.36], "O257": [1.62, -2.32, 2.11], "O113": [1.4, 3.24, -0.31], "O162": [-3.57, -0.1, 0.05], "O141": [-2.64, -0.16, 2.7], "O184": [-3.02, -2.28, 0.95], "Al207": [-3.94, -0.87, 1.68], "Al202": [-2.45, -3.82, 1.45], "O111": [-2.15, -4.71, 0.02], "In99": [-3.24, -3.83, -1.87], "P89": [-1.27, -4.63, -3.54]}}, "change of HSE06's formation energy in a cell of twice the area, eV": 0.02, "higher_forms_without_the_electronic_search": {"r²SCAN": [{"eV_higher": 0.47, "net_spin_moment_mu_B": 0, "new_bonds_angstrom": {"In103–H263": 1.81}, "broken_bonds_angstrom": {"P93–In103": 3.46}}, {"eV_higher": 0.81, "net_spin_moment_mu_B": 0, "new_bonds_angstrom": {"Al143–H263": 1.74, "Al196–H263": 1.77}}]}}], "charges_tried_and_not_held": {"r²SCAN": {"0": "an electron lay in the stack's own empty states, wholly or in part"}}, "agreement_of_the_functionals": {"formation_energies_of_one_sign": "2 of 2"}, "run_times": ["r²SCAN relaxation in our DFT code (262 atoms): 101 s on 16 vCPUs (AMD EPYC).", "search of the defect's forms with the learned potential PET-MAD, 2 runs (263 atoms): 355 to 423 s each on 16 vCPUs (Intel Xeon).", "r²SCAN single point with a search for lower states in our DFT code (262 atoms): 168 s on 16 vCPUs (AMD EPYC).", "r²SCAN rough single points on the proposed forms in our DFT code, 4 runs (263 atoms): 183 to 222 s each on 16 vCPUs (AMD EPYC 9755, Intel Xeon 6975P-C).", "r²SCAN relaxation in our DFT code, 25 runs (262 to 263 atoms): 13 to 55 s each on one H100.", "relaxations with a learned potential, and not DFT, 4 runs (263 atoms): 8 to 17 s each on one shared H100.", "r²SCAN single point with a search for lower states in our DFT code, 2 runs (263 atoms): 15 to 22 s each on one H100.", "HSE06 relaxation in our DFT code (262 atoms): 233 s on 32 vCPUs (AMD EPYC).", "HSE06 single point with a search for lower states in our DFT code (262 atoms): 54 s on one H200.", "HSE06 relaxation in our DFT code, 4 runs (263 to 525 atoms): 23 to 72 s each on one H100.", "HSE06 single point with a search for lower states in our DFT code, 2 runs (263 atoms): 46 to 50 s each on one H100.", "HISS single point with a search for lower states in our DFT code, 2 runs (263 atoms): 62 to 78 s each on one H100.", "HISS single point with a search for lower states in our DFT code (262 atoms): 61 s on one H200.", "TASK single point with a search for lower states in our DFT code, 2 runs (263 atoms): 14 to 18 s each on one H100.", "TASK single point with a search for lower states in our DFT code (262 atoms): 163 s on 16 vCPUs (AMD EPYC).", "HSE06 relaxation in our DFT code (524 atoms): 54 s on one H200."]}